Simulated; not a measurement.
{"formula": "ScZr2Ni4Ge2Si2", "space_group": "Immm", "property": "orbital make-up of the electronic states", "method": {"name": "r²SCAN, with Löwdin's projections of the states", "program": "our DFT code", "known_error": "In our tests on 61 crystals, our DFT code and VASP agreed within 0.05 eV on a centre and 1 point on a share nine times in ten, but another choice of orbitals often changes a share by 10 to 60% of itself, and typically moves a centre by 0.1 eV, or by 0.3 for an early metal's d and 0.7 for a metal's p."}, "notes": ["Our DFT code projects the states on free atoms' orbitals, made orthogonal by Löwdin's method, and our own script averages over energy, so counts and shares are approximate.", "A shell's centre is the mean energy of the middle 80% of its filled states, over all its element's atoms, and its marks are the means around their 10% and 90% points. Its count includes its share of the bonds, so a formally empty shell has one too.", "Energies are from the Fermi level, and states are counted down to −12 eV, or −17 for Sc 3d, Zr 4d, Ge 4s, Ge 4p and Si 3p. A shell may have gaps between its marks, so its centre is a mean and needn't be a level. Weight in a distant band can pull a mark far out, and the centre too.", "Densities of states are of both spins, and are converged to about 5%, except beside narrow peaks and in dips. Those at the Fermi level are averaged over about 0.1 eV, so beside a steep edge they take in its tail.", "The rest of the states lies in shells that aren't named, such as most elements' outer s, or in no orbital, as between the atoms. Most metals' empty p shells aren't projected on, so their neighbours' counts and shares take in part of that weight.", "The d shell of Sc is wide enough to take in part of the neighbours' states, so its weight in the filled states and at the Fermi level can be too high."], "structure": {"cell": {"a": 3.867, "b": 6.423, "c": 12.882}, "sites": [["Sc", "2a", 0, 0, 0], ["Zr", "4j", 0.5, 0, 0.3715], ["Ni", "8l", 0, 0.3012, 0.3183], ["Ge", "4h", 0, 0.2013, 0.5], ["Si", "4i", 0, 0, 0.2143]], "relaxed_in": "r²SCAN", "starting_structure": "a calculated one from the Open Quantum Materials Database"}, "values": {"filled_shells": {"Sc 3d": {"electrons_per_atom": 2.0, "centre_eV": -2.17, "lower_mark_eV": -6.5, "upper_mark_eV": -0.3}, "Zr 4d": {"electrons_per_atom": 3.1, "centre_eV": -2.87, "lower_mark_eV": -7.3, "upper_mark_eV": -0.7}, "Ni 3d": {"electrons_per_atom": 8.9, "centre_eV": -2.36, "lower_mark_eV": -4.0, "upper_mark_eV": -1.1}, "Ge 4s": {"electrons_per_atom": 1.4, "centre_eV": -9.21, "lower_mark_eV": -11.0, "upper_mark_eV": -5.3}, "Ge 4p": {"electrons_per_atom": 3.1, "centre_eV": -3.26, "lower_mark_eV": -6.2, "upper_mark_eV": -1.0}, "Si 3p": {"electrons_per_atom": 3.2, "centre_eV": -3.89, "lower_mark_eV": -6.0, "upper_mark_eV": -1.0}}, "states_at_the_fermi_level_per_eV_per_atom": 0.57, "mean_states_per_eV_per_atom_in_ranges_from_the_fermi_level": {"−1.5 to 0 eV": 0.72, "−0.3 to 0 eV": 0.46, "0 to 0.3 eV": 0.39, "0 to 1.5 eV": 0.45}, "shares_at_the_fermi_level_percent": {"Ni 3d": 48, "Zr 4d": 16, "Sc 3d": 14, "Si 3p": 12, "Ge 4p": 6, "the rest": 4}, "states_at_the_fermi_level_per_eV_per_atom_of_its_element": {"Sc 3d": 0.88, "Zr 4d": 0.51, "Ni 3d": 0.74, "Ge 4s": 0.013, "Ge 4p": 0.18, "Si 3p": 0.36}}, "ground_state": {"method": "r²SCAN", "program": "our DFT code", "energy_above_hull_meV_per_atom": 2, "magnetic_order": "none"}, "notes_on_the_results": {"notes": ["Within 1.5 eV of the Fermi level the density of states, per eV and atom and averaged over about 0.1 eV, is highest (1.50) at −1.40 eV. Within 1.5 eV of the Fermi level it is lowest (0.30) at +0.15 eV."]}, "run_times": {"this_property": ["Our DFT code, r²SCAN single point with density of states (11 atoms, 10×10×10 k-mesh, 18×18×18 k-mesh for the density of states): 63 s on 16 vCPUs (AMD EPYC)."]}}